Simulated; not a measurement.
{"property": "adsorption energy beyond DFT", "adsorbate": "AlMe2Cl", "adsorbate_name": "chlorodimethylaluminium", "adsorbate_formula": "C2H6AlCl", "surface": "bare Ir(111)", "series": ["Adsorption of the methylaluminium chlorides on bare Ir(111), changing the number of Cl", "Adsorption of compounds of Al on bare Ir(111), changing the ligands", "Adsorption of AlMe2Cl on the close-packed faces of bare metals, changing the metal"], "definition": "The energy of the slab with one adsorbate, less those of the relaxed clean slab and the free adsorbate, so that a negative one means binding. It has no zero-point, thermal or spin–orbit term.", "slab": "The slab was cut from the bulk crystal, with 4 atomic layers. The lowest 2 are held at the bulk's places. Its cell has 64 Ir, and one adsorbate on one side, which is 0.98 per nm².", "structures": "A value beyond DFT is from single points on r²SCAN+rVV10's lattice and structures, and not at its own minimum. The structure with the adsorbate is the lowest found in which it stays whole, from poses that learned potentials proposed. Its Al is bonded to 3 Ir of the surface; 1 of its C is bonded to 1 Ir of the surface; its Cl is bonded to 1 Ir of the surface.", "methods": {"RPA": "Exact exchange and the RPA's correlation on PBEsol's orbitals, with PAW, cutoffs of 570 eV for the orbitals and 200 eV for the response, and the DFT code's own corrections for that cutoff and for the mesh. It takes the whole slab, without spin, in a cell 24 Å high, with a shifted 2×2 mesh, and the free adsorbate in a box. The slab has Fermi–Dirac smearing of 0.1 eV.", "the functionals": "Plane-wave PAW DFT, with a dipole correction and Gaussian smearing of 0.2 eV, extrapolated to none. r²SCAN+rVV10 relaxed the slabs at a cutoff of 570 eV with a shifted 2×2 mesh, and their energies are single points with a shifted 3×3 mesh. rev-vdW-DF2 and vdW-DF2 each relaxed the lowest structure and its references again, with no search of its own (so a looser form may be lower in it) and with the slab scaled to its own lattice, at 510 eV (570 for vdW-DF2). The free adsorbate is in a box, at Γ with 0.01 eV of smearing, relaxed from a conformer that the learned potential OrbMol chose. The DFT code's cutoffs are the middle of a smooth edge, and its single points have its search for lower electronic states. The slab's runs have no spin."}, "known_errors": {"beyond DFT": "This sort of face and adsorbate is unchecked against measurements. Against 16 measured energies of NH₃ and small organic molecules on Cu, Ag, Au and Pt, RPA erred by 0.12 eV (18%) on average, and missed our marks for changes between like cases; r²SCAN+rVV10 erred by 0.22 eV (31%) in the same cases. In tests of convergence alone, a finer mesh or a higher response cutoff moved the RPA by 0.01 eV (1%) on average.", "the functionals": "Against 16 measured energies of NH₃ and small organic molecules on Cu, Ag, Au and Pt, r²SCAN+rVV10 failed our check. It missed them by 0.22 eV on average (31% of their mean), always binding too strongly, and changes between like cases by 0.22 eV (42%). The other methods' errors in the energies were 11% in rev-vdW-DF2, 34% in vdW-DF2 and 55% in RPBE (4 cases). None of those adsorbates had Al or Cl. Against the RPA on its own structures, on Cu, Ru, Mo and TiN, r²SCAN+rVV10 bound molecules more strongly by 0.42 eV on average (44%, in 38 cases), and atoms and radicals by 0.45 eV (12%, in 17). rev-vdW-DF2 did so by 21% and 13%. In 70 random cases, two searches that were at least as thorough as this one differed by over 0.05 eV in five (by up to 1.2 eV, or about 50%), and in a sixth only one of them found a minimum with the molecule whole. So a lower structure is missed in a few per cent or more. In 25 cases, 1.3 to 2 times the area moved the energy by 0.02 eV on average (1%), and 0.19 at most. On ten metallic faces two more held layers moved CO's and O's energies by 0.06 eV on average (2%), and by 0.13 at most. "}, "notes": ["The energies count from a single molecule, but its vapour can be largely dimers or larger clusters, from which it would bind less strongly."], "doubts": ["Some of these results are doubtful; see the notes after them."], "adsorption_energy_eV": {"RPA": -1.88, "r²SCAN+rVV10": -2.44, "rev-vdW-DF2": -2.06}, "agreement": "All the methods agree on the sign.", "structure": {"about": "In Å, from the slab's nearest atom, with z along the outward normal.", "cell_ang": [[10.844, 0.0, 0.0], [-5.422, 9.391, 0.0], [0.0, 0.0, 28.0]], "adsorbate": ["Al 1.12 1.25 1.94", "C -0.41 -0.46 2.08", "H -0.82 -1.48 2.07", "H -1.17 0.18 2.53", "H 0.43 -0.58 2.79", "C 0.61 2.27 3.52", "H -0.39 2.68 3.39", "H 1.30 3.11 3.65", "H 0.63 1.66 4.43", "Cl 2.99 0.04 2.34"], "nearest_atoms_of_the_slab": ["Ir 0.00 0.00 0.00", "Ir 1.42 2.44 -0.19", "Ir 2.81 0.01 -0.13", "Ir -1.32 -2.34 -0.23", "Ir -2.69 0.03 -0.23", "Ir 1.42 -2.35 -0.22", "Ir -1.31 2.40 -0.21", "Ir 5.50 0.03 -0.23", "Ir 4.13 -2.34 -0.22", "Ir 4.13 2.41 -0.23"]}, "notes_on_the_results": {"doubts": ["It counts as whole, but has 1 Al–C bond stretched by over 18%, and so has gone part of the way to a reaction."]}, "run_times": ["the RPA on PBEsol's orbitals, in the DFT code, 2 runs (64 to 74 atoms): 188 to 215 s each on one H200.", "the RPA on PBEsol's orbitals, for the free adsorbate, in the DFT code (10 atoms): 28 s on one H100."]}